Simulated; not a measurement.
{"formula": "GeAt2", "space_group": "P-3m1", "property": "refractive index and optical absorption", "method": {"name": "r²SCAN with spin–orbit coupling, by independent particles, with the shift that would give HSE06's gap without the coupling, and without excitons, local fields or phonons", "program": "dft", "known_error": "In our tests it missed 15 measured gaps of compounds of Tl, Pb or Bi by 0.4 eV on average, mostly too low, and eight refractive indices were 4% too high."}, "notes": ["Each transition is smeared by 0.1 eV, which limits how well an onset is placed.", "Local fields would lower the index and the absorption most for light polarised perpendicular to its layers. In our tests on four layered semiconductors, that index less the one within the layers was 0.2 to 0.6 too high, so a large birefringence may be half the real one, and a small one many times too small or of the wrong sign.", "The remaining notes are on the crystal's structure and ground state.", "Nearly all the compounds of At from which the hull is built are copies of like elements' compounds, so a missing competing phase is likelier than usual.", "Spin–orbit coupling, left out unless a result names it, is strong in At. In our r²SCAN tests it raised four astatides' formation energies by 0.2 eV per At atom, lowered KAtF₄'s by as much, and narrowed the astatides' gaps by up to 0.9 eV.", "The gap in r²SCAN+rVV10 is typically 20 to 30% too narrow, by our tests.", "With spin–orbit coupling a gap in r²SCAN+rVV10 is usually too narrow, so it needn't be nearer the real one than the gap without."], "caution": "Some of these results are doubtful; see the notes after them.", "values": {"refractive_index_at_long_wavelengths": 3.43, "electronic_permittivity": 11.8, "refractive_index_at_589_nm": 4.26, "refractive_index_at_589_nm_by_polarisation": {"across c": 4.51, "along c": 3.75}, "birefringence_at_long_wavelengths": 0.396, "birefringence_at_589_nm": 0.763, "abbe_number": null, "onset_of_direct_absorption_at_1_per_μm_eV": 1.32, "onset_above_band_gap_eV": 0.14, "onset_of_direct_absorption_at_10_per_μm_eV": 1.72, "direct_absorption_at_589_nm_per_μm": 21, "efficiency_of_an_ideal_solar_cell_0.5_μm_thick_by_direct_absorption_percent": 29.2}, "structure": {"cell": {"a": 4.315, "c": 7.034}, "sites": [["Ge", "1a", 0, 0, 0], ["At", "2d", "1/3", "2/3", 0.2578]], "relaxed_in": "r²SCAN+rVV10", "starting_structure": "a guess, made by putting other elements into another crystal's structure, with its cell estimated from like compounds, by learned potentials and a fit to DFT's volumes"}, "ground_state": {"method": "r²SCAN+rVV10", "program": "dft", "energy_above_hull_meV_per_atom": 0, "magnetic_order": "none"}, "notes_on_the_results": {"notes": ["Every transition is moved up by 0.28 eV, which without the coupling would make the least direct gap 1.78 eV, as in HSE06. The coupling narrows r²SCAN's least direct gap by 0.60 eV, to 0.90 eV, which the shift makes 1.19 eV. It narrows r²SCAN's band gap by 0.58 eV, and the same change turns the 1.77 eV in HSE06 into 1.18 eV.", "Some polarisation reaches 1 per μm at 1.30 eV, and at 1.45 eV all of them do, a spread of 0.15 eV. By axis, it is first reached at 1.30 eV across c and 1.45 eV along c.", "Up to 8 eV, the mean ε₂, smoothed by 0.1 eV, has peaks of 18 at 3.1 eV, 2.9 at 6.4 eV and 6.3 at 7.7 eV.", "Light of 589 nm lies above the direct gap, so the index there is the real part of a complex one, which we haven't tested and which can change fast with the wavelength. The mean index rises by 0.1792 from 656 to 486 nm, for an Abbe number of 18.2, which doesn't count, since the crystal absorbs at or near those wavelengths.", "Sunlight (AM1.5G) offers 40.9 mA/cm² above the band gap of 1.18 eV, of which a film 500 nm thick on a mirror, with no reflection at its front, absorbs 35.8. With only the radiative loss of a perfect absorber with that gap, a film's efficiency would be 29.2%.", "Without the coupling, by the same functional and shift, absorption would reach 1 per μm at 2.03 eV, which is 0.26 eV above its band gap of 1.77 eV; the spread between polarisations would be 0.25 eV; at 589 nm the absorption would be 1.3 per μm and the index 3.89; a film's efficiency would be 21.0%."]}, "run_times": {"this_property": ["r²SCAN single point, 2 runs (3 atoms): 6 s (108 k-points) and 14 s (450 k-points) on 4 vCPUs (Intel Xeon).", "r²SCAN single point with band energies, 5 runs (3 atoms, 108 k-points): from 7 s (bands at 15 k-points) to 13 s (bands at 70 k-points) on 4 vCPUs (Intel Xeon), summing to 44 s.", "HSE06 single point with band energies (3 atoms, 196 k-points, bands at 4 k-points): 27 s on 16 vCPUs (AMD EPYC).", "r²SCAN+SOC single point with band energies (3 atoms, 108 k-points, with a search for the band edges over many further k-points): 87 s on 4 vCPUs (Intel Xeon).", "r²SCAN+SOC single point with independent-particle optics (3 atoms, 320 k-points, 20,480-point k-mesh for the optics, 40 empty bands): 26 min on 16 vCPUs (Intel Xeon).", "r²SCAN single point with independent-particle optics (3 atoms, 320 k-points, 20,480-point k-mesh for the optics, 20 empty bands): 2.1 min on 16 vCPUs (Intel Xeon).", "r²SCAN single point with independent-particle optics (3 atoms, 196 k-points, 20 empty bands, k·p interpolation between the k-points): 5.1 min on 4 vCPUs (Intel Xeon).", "Together these used 8.1 vCPU-hours."]}}